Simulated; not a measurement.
{"formula": "K2CeAcSe4", "space_group": "P2/m", "property": "effective masses", "method": {"name": "r²SCAN+rVV10 without spin–orbit coupling or phonons, as the bare bands' conductivity masses, averaged over each edge's carriers at 300 K", "program": "The DFT code and BoltzTraP2 26.3.1"}, "notes": ["A carrier's mass is the harmonic mean over directions.", "The distance to the next band is the least at one k-point, among the states within 0.1 eV of the edge.", "Spin–orbit coupling on its heavy atoms can change the masses markedly.", "The moments are held in their order, which a real crystal may have lost at 300 K. Another order, even of nearly the same energy, can halve or double a heavy mass.", "Values are capped at 50 mₑ. A heavier mass is only rough, and the interpolation's noise can make it far too light.", "The remaining notes are on the crystal's structure and ground state.", "r²SCAN leaves the 4f electron of trivalent Ce at the Fermi level, which can make an insulator a metal. A partly filled 4f shell has several states in r²SCAN, and a calculation can end in one that is up to 0.1 eV per atom above the lowest.", "r²SCAN+rVV10 can choose the wrong magnetic order, or give one to a crystal that really has none."], "caution": "Some of these results are doubtful; see the notes after them.", "structure": {"cell": {"a": 7.731, "b": 4.46, "c": 7.982, "beta": 108.89}, "sites": [["K", "1a", 0, 0, 0], ["K", "1e", 0.5, 0.5, 0], ["Ce", "1f", 0, 0.5, 0.5], ["Ac", "1g", 0.5, 0, 0.5], ["Se", "2m", 0.2301, 0, 0.7154], ["Se", "2n", 0.2504, 0.5, 0.2796]], "relaxed_in": "r²SCAN+rVV10", "starting_structure": "a calculated one from the Alexandria database"}, "values": {"electron_mass_mₑ": 22, "electron_masses_by_direction_mₑ": {"along b": 10, "along a": 32, "normal to the ab plane": "over 50"}, "electron_density_of_states_mass_mₑ": 15, "effective_density_of_conduction_states_at_300_K_per_cm3": 1.5e+21, "distance_to_the_next_conduction_band_of_its_spin_eV": 0.0, "hole_mass_mₑ": "over 50", "hole_masses_by_direction_mₑ": {"at 10° from c": "over 50", "at 10° from the normal to the bc plane": "over 50", "along b": "over 50"}, "hole_density_of_states_mass_mₑ": 26, "effective_density_of_valence_states_at_300_K_per_cm3": 3.3e+21, "distance_to_the_next_valence_band_of_its_spin_eV": 1.49}, "ground_state": {"method": "r²SCAN+rVV10", "program": "dft", "energy_above_hull_meV_per_atom": 6, "magnetic_order": "antiferromagnetic", "kind_of_order_is_decided_in_this_method": false}, "notes_on_the_results": {"notes": ["Electrons: 10.1 mₑ along b, 32.4 along a and 170 normal to the ab plane, with a harmonic mean of 22.1. Their density-of-states mass, with all bands and valleys, is 15.1 mₑ. At the edge's own wavevector, the next band of its spin lies 0.05 eV higher. Among the states within 0.1 eV of the edge, that vertical distance falls to zero.", "Holes: 2100 mₑ at 10° from c, 6100 at 10° from the normal to the bc plane and 16000 along b, with a harmonic mean of 4200. Their density-of-states mass, with all bands and valleys, is 26.1 mₑ. At the edge's own wavevector, the next band of its spin lies 1.49 eV lower. Among the states within 0.1 eV of the edge, that vertical distance is no smaller.", "The gap of these bands, 1.07 eV, is well under HSE06's, 3.12, so their edges may be other states than the real ones, or have other shapes.", "The conduction band may be cerium's 4f, which r²SCAN misplaces.", "The magnetic cell is twice as large as the crystal's primitive cell. That folds the bands, so the next band can be the same one, brought from another wavevector.", "The remaining notes are on the crystal's structure and ground state.", "The magnetic order is undecided, since the lowest states are too close to rank with confidence.", "The gap depends on the order: in r²SCAN+rVV10 and on the same k-points, another state, with a net moment of 1.0 μB per formula unit, has a gap that is 0.08 eV narrower.", "Beside the open 4f shell of trivalent Ce, the gap in r²SCAN+rVV10 usually opens at the 4f levels, and one of this size was typically a third of HSE06's in our tests."], "on_the_method": {"known_error": "We have no test on magnets or on bands as narrow as its electrons' and holes', whose masses depend strongly on the functional, and whose real carriers often hop as small polarons."}}, "run_times": {"this_property": ["r²SCAN+rVV10 single point with band energies, 6 runs (16 atoms, 72 k-points, spin-polarised): from 44 s (bands at 1 k-point) to 4.6 min (bands at 230 k-points) on 16 vCPUs (Intel Xeon), summing to 19 min.", "BoltzTraP2, band interpolation and Boltzmann transport (16 atoms, 14 bands, 381 irreducible k-points): 9 s on 4 vCPUs (AMD EPYC).", "Together these used 5.1 vCPU-hours."]}}